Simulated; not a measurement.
{"formula": "AlSb", "space_group": "P6_3mc", "property": "point defect", "of": {"defect": "Sb on Al's site"}, "method": {"name": "HSE06 supercell at one k-point, with the atoms held where r²SCAN+rVV10 left them after a search in PBEsol, and corrected for its size", "program": "VASP 6.6.1, with our DFT code for the band gap and the permittivities, and pydefect 0.10.1 for the correction"}, "notes": ["Charges from +2 to −4 were calculated, in a supercell of 48 atoms whose images lie 11.2 Å apart. There, at one mean-value k-point, away from Γ, VASP relaxed 27 defect structures with PBEsol, and then, with r²SCAN+rVV10, the best at each charge that the defect held. A relaxation stops, often at its first step in the second functional, once it is predicted to gain under 4 meV more in the first or 8 meV in the second, and that gain is counted. One that runs out of steps may have up to 50 meV left. The size correction (after Kumagai and Oba) uses a static permittivity of 11.1 to 11.7 by axis.", "Only the nearest neighbours are listed, so longer bonds may be left out.", "The remaining notes are on the crystal's structure and ground state.", "The gap in r²SCAN+rVV10 is typically 20 to 30% too narrow, by our tests.", "With spin–orbit coupling a gap in r²SCAN+rVV10 is usually too narrow, so it needn't be nearer the real one than the gap without."], "caution": "Some of these results are doubtful; see the notes after them.", "structure": {"cell": {"a": 4.339, "c": 7.156}, "sites": [["Al", "2b", "1/3", "2/3", 0], ["Sb", "2b", "1/3", "2/3", 0.3736]], "relaxed_in": "r²SCAN+rVV10", "starting_structure": "a calculated one from the Materials Project"}, "values": {"host_band_gap_eV": 1.64, "stable_charges": [2, 1, 0, -2], "transition_levels": [{"charges": "+2/+1", "above_valence_band_eV": 0.39, "below_conduction_band_eV": 1.25}, {"charges": "+1/0", "above_valence_band_eV": 0.78, "below_conduction_band_eV": 0.86}, {"charges": "0/-2", "above_valence_band_eV": 1.58, "below_conduction_band_eV": 0.06}]}, "ground_state": {"method": "r²SCAN+rVV10", "program": "our DFT code", "energy_above_hull_meV_per_atom": 7, "magnetic_order": "none"}, "notes_on_the_results": {"notes": ["VASP then ran HSE06 on six of the defect's structures and on the perfect cell, with the atoms held. Those are the states that were stable in r²SCAN or might become so, and the hybrid hasn't tested any other charge. The valence-band top is the perfect cell's highest level, moved by r²SCAN's step from its k-point to the true top, and the gap of 1.6 eV is HSE06's by our DFT code. These values leave out spin–orbit coupling, which narrows the ground state's gap by 0.22 eV.", "As the Fermi level rises through the gap, the defect's charge goes from +2 to +1, then 0, then −2. (+2/+1) lies 0.39 eV above the valence-band top and 1.25 eV below the conduction-band bottom. (+1/0) lies 0.78 eV above the valence-band top and 0.86 eV below the conduction-band bottom. (0/−2) lies 1.58 eV above the valence-band top and 0.06 eV below the conduction-band bottom. It takes more than one electron at once (negative U), and there the charge −1 lies 0.15 eV higher.", "Counting from the valence-band top, the study from r²SCAN+rVV10's energies, in the same gap, has (+2/+1) at 0.30 eV; (+1/0) at 0.72 eV; (0/−2) at 1.49 eV.", "At a charge of +2, it has 4 Sb at 2.84 Å, where Al had 4 Sb at 2.67 Å. At a charge of +1, with one unpaired electron and 82% of the atoms' spin on five Sb, it has 4 Sb at 2.88 Å, where Al had 4 Sb at 2.67 Å. At a charge of 0, it has 4 Sb at 2.93 Å, where Al had 4 Sb at 2.67 Å. At a charge of −2, it has 1 Al at 2.87 Å and 4 Sb at 2.89 to 3.49 Å, where Al had 4 Sb at 2.67 Å, and lies 1.2 Å off the site, and one Sb atom has moved 1.2 Å away from the defect's site.", "That near the conduction-band bottom, and at so high a charge, (0/−2) may not lie in the gap at all, given the error of the correction for the cell's size.", "The remaining notes are on the crystal's structure and ground state.", "The crystal lies 7 meV per atom above another structure of this formula, a measured one (COD 9008832) in space group F-43m."], "on_the_method": {"known_error": "This sort of defect wasn't checked systematically, but donors' levels deeper than 0.1 eV were 0.3 eV from measured ones on average, and anion vacancies' 0.5 eV."}}, "run_times": {"this_property": ["Our DFT code, r²SCAN single point, 2 runs (4 atoms): 5 s (108 k-points) and 6 s (486 k-points) on 4 vCPUs (AMD EPYC).", "Our DFT code, r²SCAN single point with band energies, 3 runs (4 atoms): from 5 s (108 k-points, bands at 23 k-points) to 9 s (196 k-points, bands at 4 k-points) on 4 vCPUs, summing to 22 s.", "Our DFT code, HSE06 single point with band energies (4 atoms, 144 k-points, bands at 1 k-point): 10 s on 16 vCPUs (AMD EPYC).", "Our DFT code, r²SCAN DFPT Γ-point phonons, permittivity and Born charges with their ground state (4 atoms, 245 k-points, 600-point k-mesh for the density and further k-points of its own for the field's response): 1.9 min on 4 vCPUs (Intel Xeon).", "pydefect, finite-size charge corrections, 32 runs: 2 to 3 s each on 4 vCPUs, summing to 80 s.", "Its runs, timed or not, include those on the perfect crystal, and the semilocal search for the defect's structures."]}}